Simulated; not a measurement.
{"material": "amorphous Ca₀.₅Si₀.₅O₀.₉₁N₀.₃₉ on GaN", "family": "amorphous insulators on GaN and silicon carbide", "design": {"channel": "GaN", "host": "Si", "guest": "Ca", "share": 0.5, "nitrogen": 0.3}, "what": "one periodic stack of amorphous Ca₀.₅Si₀.₅O₀.₉₁N₀.₃₉ and GaN(0001), with two interfaces", "formula": "Ca27Ga120H18N144O54Si27", "method": "Quenched from the melt with the learned potential PET-MAD, and partly relaxed in r²SCAN with the channel's inner planes held. The barriers use this stack's line-up, HSE06 edges for the channel, and dielectric-dependent PBE0 edges for the vibrating glass. The channel is two mirrored halves, whose backs are capped with hydrogen and face each other across a gap.", "check_against_measurements": {"summary": "Barriers for holes were compared with 18 photoemission values from three groups, mostly of simple oxides on GaN. A change of insulator within one group's values was 0.63 eV off, against 1.03 eV for predicting no change, but among the metal oxides alone it was hardly better than predicting no change. Barriers for electrons failed the same check (1.6 eV off, no better than no change), and oxynitrides, the interface's own dipole and the other properties are unchecked.", "properties": {"barrier for holes": {"bar": "missed, with an error in a change of 0.63 eV, where 0.5 was allowed and predicting no change gives 1.03", "least_change_taken_as_resolved": "0.65 eV"}}, "failed": {"barrier for electrons": "an error in a change of 1.63 eV, against a bar of 0.50 and 1.60 for predicting no change"}}, "known_limit": "Against 12 measured cases on GaN and SiC, ten of this method's conduction edges were within about 0.8 eV, as often high as low. MgO's was about 3 eV too low, and that of an oxide of Al and Ti 1.5 eV too high. So a change in the barrier for electrons between insulators was no better than predicting none.", "caveats": ["By our own rule, a cell is partly crystallised if its cations' strongest Bragg peak is over half a perfect crystal's. Glassy ones have 0.15 to 0.4 of it, and some lie between.", "The hybrid's gaps of these glasses can miss those of real films by about 2 eV either way. Silica's is 9.9 eV against a measured 8.9 (Afanas'ev and Stesmans, 2000), and MgO's barriers on GaN are 2.3 eV for holes and 0.1 for electrons, against a measured 1.2 and 2.8 (Supardan and colleagues, 2019)."], "against_photoemission": "This very pair wasn't compared. In the check's SiO₂ on GaN, the barrier for holes is within 0.1 eV of the median of 2 series of measurements (whose values span 1.2 eV). Nitrogen moves the valence edge, and this design may miss by another amount.", "quench_ps": 13.8, "partly_crystallised": false, "strongest_bragg_peak_of_the_cations": 0.229, "barriers_ev": {"electrons": 3.204, "holes": -0.972}, "r2scan_gap_at_one_k_point_ev": 0.098, "largest_force_left_ev_angstrom": 0.561, "structure_from_learned_potential": {"lattice_angstrom": [[9.567, 5.524, 0.0], [-9.567, 5.524, 0.0], [0.0, 0.0, 49.906]], "sites_fractional": [["Ga", 0.0067, 0.4991, 0.5622], ["Ga", 0.1698, 0.8428, 0.5662], ["Ga", 0.999, 0.9999, 0.5638], ["Ga", 0.169, 0.3307, 0.5561], ["Ga", 0.3353, 0.6726, 0.5682], ["Ga", 0.3429, 0.1796, 0.558], ["Ga", 0.509, 0.5021, 0.565], ["Ga", 0.6759, 0.8314, 0.5646], ["Ga", 0.5069, 0.0025, 0.5552], ["Ga", 0.6642, 0.3334, 0.5603], ["Ga", 0.8423, 0.6675, 0.5604], ["Ga", 0.8321, 0.1567, 0.5622], ["N", 0.1731, 0.6747, 0.5518], ["N", 0.339, 0.0055, 0.55], ["N", 0.1673, 0.1639, 0.5479], ["N", 0.3373, 0.5049, 0.5528], ["N", 0.5041, 0.8315, 0.5517], ["N", 0.5085, 0.3435, 0.5463], ["N", 0.6712, 0.6663, 0.5493], ["N", 0.8332, 0.9946, 0.548], ["N", 0.6723, 0.1701, 0.5485], ["N", 0.8379, 0.4969, 0.5494], ["N", 0.007, 0.8376, 0.5497], ["N", 0.9993, 0.3269, 0.549], ["Ga", 0.1683, 0.6688, 0.5117], ["Ga", 0.3316, 0.9993, 0.5096], ["Ga", 0.165, 0.1643, 0.5089], ["Ga", 0.3364, 0.5028, 0.5109], ["Ga", 0.501, 0.8303, 0.5105], ["Ga", 0.5019, 0.336, 0.5087], ["Ga", 0.6672, 0.6667, 0.5106], ["Ga", 0.8332, 0.9984, 0.5101], ["Ga", 0.6693, 0.1689, 0.509], ["Ga", 0.8341, 0.5, 0.5101], ["Ga", 0.0013, 0.8345, 0.5106], ["Ga", 0.9983, 0.3322, 0.5095], ["N", 0.0, 0.5, 0.4973], ["N", 0.1667, 0.8333, 0.4973], ["N", 0.0, 0.0, 0.4973], ["N", 0.1667, 0.3333, 0.4973], ["N", 0.3333, 0.6667, 0.4973], ["N", 0.3333, 0.1667, 0.4973], ["N", 0.5, 0.5, 0.4973], ["N", 0.6667, 0.8333, 0.4973], ["N", 0.5, 0.0, 0.4973], ["N", 0.6667, 0.3333, 0.4973], ["N", 0.8333, 0.6667, 0.4973], ["N", 0.8333, 0.1667, 0.4973], ["Ga", 0.0, 0.5, 0.4581], ["Ga", 0.1667, 0.8333, 0.4581], ["Ga", 0.0, 0.0, 0.4581], ["Ga", 0.1667, 0.3333, 0.4581], ["Ga", 0.3333, 0.6667, 0.4581], ["Ga", 0.3333, 0.1667, 0.4581], ["Ga", 0.5, 0.5, 0.4581], ["Ga", 0.6667, 0.8333, 0.4581], ["Ga", 0.5, 0.0, 0.4581], ["Ga", 0.6667, 0.3333, 0.4581], ["Ga", 0.8333, 0.6667, 0.4581], ["Ga", 0.8333, 0.1667, 0.4581], ["N", 0.1667, 0.6667, 0.4453], ["N", 0.3333, 1.0, 0.4453], ["N", 0.1667, 0.1667, 0.4453], ["N", 0.3333, 0.5, 0.4453], ["N", 0.5, 0.8333, 0.4453], ["N", 0.5, 0.3333, 0.4453], ["N", 0.6667, 0.6667, 0.4453], ["N", 0.8333, 1.0, 0.4453], ["N", 0.6667, 0.1667, 0.4453], ["N", 0.8333, 0.5, 0.4453], ["N", 0.0, 0.8333, 0.4453], ["N", 1.0, 0.3333, 0.4453], ["Ga", 0.1667, 0.6667, 0.4061], ["Ga", 0.3333, 1.0, 0.4061], ["Ga", 0.1667, 0.1667, 0.4061], ["Ga", 0.3333, 0.5, 0.4061], ["Ga", 0.5, 0.8333, 0.4061], ["Ga", 0.5, 0.3333, 0.4061], ["Ga", 0.6667, 0.6667, 0.4061], ["Ga", 0.8333, 1.0, 0.4061], ["Ga", 0.6667, 0.1667, 0.4061], ["Ga", 0.8333, 0.5, 0.4061], ["Ga", 0.0, 0.8333, 0.4061], ["Ga", 1.0, 0.3333, 0.4061], ["N", 0.0, 0.5, 0.3933], ["N", 0.1667, 0.8333, 0.3933], ["N", 0.0, 0.0, 0.3933], ["N", 0.1667, 0.3333, 0.3933], ["N", 0.3333, 0.6667, 0.3933], ["N", 0.3333, 0.1667, 0.3933], ["N", 0.5, 0.5, 0.3933], ["N", 0.6667, 0.8333, 0.3933], ["N", 0.5, 0.0, 0.3933], ["N", 0.6667, 0.3333, 0.3933], ["N", 0.8333, 0.6667, 0.3933], ["N", 0.8333, 0.1667, 0.3933], ["Ga", 0.0, 0.5, 0.354], ["Ga", 0.1667, 0.8333, 0.354], ["Ga", 0.0, 0.0, 0.354], ["Ga", 0.1667, 0.3333, 0.354], ["Ga", 0.3333, 0.6667, 0.354], ["Ga", 0.3333, 0.1667, 0.354], ["Ga", 0.5, 0.5, 0.354], ["Ga", 0.6667, 0.8333, 0.354], ["Ga", 0.5, 0.0, 0.354], ["Ga", 0.6667, 0.3333, 0.354], ["Ga", 0.8333, 0.6667, 0.354], ["Ga", 0.8333, 0.1667, 0.354], ["N", 0.1667, 0.6667, 0.3412], ["N", 0.3333, 1.0, 0.3412], ["N", 0.1667, 0.1667, 0.3412], ["N", 0.3333, 0.5, 0.3412], ["N", 0.5, 0.8333, 0.3412], ["N", 0.5, 0.3333, 0.3412], ["N", 0.6667, 0.6667, 0.3412], ["N", 0.8333, 1.0, 0.3412], ["N", 0.6667, 0.1667, 0.3412], ["N", 0.8333, 0.5, 0.3412], ["N", 0.0, 0.8333, 0.3412], ["N", 1.0, 0.3333, 0.3412], ["H", 0.3333, 1.0, 0.3208], ["H", 0.1667, 0.1667, 0.3208], ["H", 0.3333, 0.5, 0.3208], ["H", 0.5, 0.8333, 0.3208], ["H", 0.6667, 0.6667, 0.3208], ["H", 0.6667, 0.1667, 0.3208], ["H", 0.8333, 0.5, 0.3208], ["H", 0.0, 0.8333, 0.3208], ["H", 1.0, 0.3333, 0.3208], ["Ga", 0.0012, 0.5015, 0.0001], ["Ga", 0.162, 0.8324, 0.0001], ["Ga", 0.9923, 0.004, 0.9995], ["Ga", 0.168, 0.3401, 0.9993], ["Ga", 0.3343, 0.6697, 0.0045], ["Ga", 0.3325, 0.1681, 0.0069], ["Ga", 0.4977, 0.5036, 0.0006], ["Ga", 0.666, 0.8398, 0.9987], ["Ga", 0.502, 0.0043, 0.002], ["Ga", 0.6678, 0.3336, 0.9989], ["Ga", 0.8339, 0.6678, 0.9988], ["Ga", 0.8289, 0.1706, 0.9995], ["N", 0.1652, 0.6692, 0.0138], ["N", 0.3291, 0.9987, 0.0128], ["N", 0.1649, 0.1696, 0.0116], ["N", 0.3328, 0.4991, 0.0147], ["N", 0.5025, 0.8387, 0.014], ["N", 0.5013, 0.3366, 0.012], ["N", 0.6675, 0.6702, 0.011], ["N", 0.8299, 0.0043, 0.0136], ["N", 0.6658, 0.172, 0.0142], ["N", 0.8318, 0.5007, 0.0123], ["N", 0.9965, 0.8378, 0.0119], ["N", 1.0, 0.3346, 0.0121], ["Ga", 0.1657, 0.6665, 0.0527], ["Ga", 0.3327, 0.9977, 0.053], ["Ga", 0.1642, 0.167, 0.0525], ["Ga", 0.3331, 0.499, 0.053], ["Ga", 0.5018, 0.8345, 0.0528], ["Ga", 0.5028, 0.3357, 0.0526], ["Ga", 0.6677, 0.6683, 0.0514], ["Ga", 0.8323, 0.0005, 0.0521], ["Ga", 0.6677, 0.1679, 0.0526], ["Ga", 0.8332, 0.5001, 0.0517], ["Ga", 0.999, 0.8339, 0.0516], ["Ga", 0.9996, 0.3332, 0.0517], ["N", 0.0, 0.5, 0.0649], ["N", 0.1667, 0.8333, 0.0649], ["N", 0.0, 0.0, 0.0649], ["N", 0.1667, 0.3333, 0.0649], ["N", 0.3333, 0.6667, 0.0649], ["N", 0.3333, 0.1667, 0.0649], ["N", 0.5, 0.5, 0.0649], ["N", 0.6667, 0.8333, 0.0649], ["N", 0.5, 0.0, 0.0649], ["N", 0.6667, 0.3333, 0.0649], ["N", 0.8333, 0.6667, 0.0649], ["N", 0.8333, 0.1667, 0.0649], ["Ga", 0.0, 0.5, 0.1041], ["Ga", 0.1667, 0.8333, 0.1041], ["Ga", 0.0, 0.0, 0.1041], ["Ga", 0.1667, 0.3333, 0.1041], ["Ga", 0.3333, 0.6667, 0.1041], ["Ga", 0.3333, 0.1667, 0.1041], ["Ga", 0.5, 0.5, 0.1041], ["Ga", 0.6667, 0.8333, 0.1041], ["Ga", 0.5, 0.0, 0.1041], ["Ga", 0.6667, 0.3333, 0.1041], ["Ga", 0.8333, 0.6667, 0.1041], ["Ga", 0.8333, 0.1667, 0.1041], ["N", 0.1667, 0.6667, 0.1169], ["N", 0.3333, 1.0, 0.1169], ["N", 0.1667, 0.1667, 0.1169], ["N", 0.3333, 0.5, 0.1169], ["N", 0.5, 0.8333, 0.1169], ["N", 0.5, 0.3333, 0.1169], ["N", 0.6667, 0.6667, 0.1169], ["N", 0.8333, 1.0, 0.1169], ["N", 0.6667, 0.1667, 0.1169], ["N", 0.8333, 0.5, 0.1169], ["N", 0.0, 0.8333, 0.1169], ["N", 1.0, 0.3333, 0.1169], ["Ga", 0.1667, 0.6667, 0.1561], ["Ga", 0.3333, 1.0, 0.1561], ["Ga", 0.1667, 0.1667, 0.1561], ["Ga", 0.3333, 0.5, 0.1561], ["Ga", 0.5, 0.8333, 0.1561], ["Ga", 0.5, 0.3333, 0.1561], ["Ga", 0.6667, 0.6667, 0.1561], ["Ga", 0.8333, 1.0, 0.1561], ["Ga", 0.6667, 0.1667, 0.1561], ["Ga", 0.8333, 0.5, 0.1561], ["Ga", 0.0, 0.8333, 0.1561], ["Ga", 1.0, 0.3333, 0.1561], ["N", 0.0, 0.5, 0.169], ["N", 0.1667, 0.8333, 0.169], ["N", 0.0, 0.0, 0.169], ["N", 0.1667, 0.3333, 0.169], ["N", 0.3333, 0.6667, 0.169], ["N", 0.3333, 0.1667, 0.169], ["N", 0.5, 0.5, 0.169], ["N", 0.6667, 0.8333, 0.169], ["N", 0.5, 0.0, 0.169], ["N", 0.6667, 0.3333, 0.169], ["N", 0.8333, 0.6667, 0.169], ["N", 0.8333, 0.1667, 0.169], ["Ga", 0.0, 0.5, 0.2082], ["Ga", 0.1667, 0.8333, 0.2082], ["Ga", 0.0, 0.0, 0.2082], ["Ga", 0.1667, 0.3333, 0.2082], ["Ga", 0.3333, 0.6667, 0.2082], ["Ga", 0.3333, 0.1667, 0.2082], ["Ga", 0.5, 0.5, 0.2082], ["Ga", 0.6667, 0.8333, 0.2082], ["Ga", 0.5, 0.0, 0.2082], ["Ga", 0.6667, 0.3333, 0.2082], ["Ga", 0.8333, 0.6667, 0.2082], ["Ga", 0.8333, 0.1667, 0.2082], ["N", 0.1667, 0.6667, 0.221], ["N", 0.3333, 1.0, 0.221], ["N", 0.1667, 0.1667, 0.221], ["N", 0.3333, 0.5, 0.221], ["N", 0.5, 0.8333, 0.221], ["N", 0.5, 0.3333, 0.221], ["N", 0.6667, 0.6667, 0.221], ["N", 0.8333, 1.0, 0.221], ["N", 0.6667, 0.1667, 0.221], ["N", 0.8333, 0.5, 0.221], ["N", 0.0, 0.8333, 0.221], ["N", 1.0, 0.3333, 0.221], ["H", 0.3333, 1.0, 0.2414], ["H", 0.1667, 0.1667, 0.2414], ["H", 0.3333, 0.5, 0.2414], ["H", 0.5, 0.8333, 0.2414], ["H", 0.6667, 0.6667, 0.2414], ["H", 0.6667, 0.1667, 0.2414], ["H", 0.8333, 0.5, 0.2414], ["H", 0.0, 0.8333, 0.2414], ["H", 1.0, 0.3333, 0.2414], ["Ca", 0.4651, 0.0312, 0.8855], ["O", 0.1513, 0.1531, 0.7849], ["Ca", 0.0663, 0.0558, 0.9196], ["O", 0.3629, 0.6642, 0.9689], ["Ca", 0.6469, 0.5128, 0.9343], ["O", 0.1996, 0.3829, 0.9626], ["O", 0.9373, 0.8456, 0.9025], ["O", 0.2214, 0.8221, 0.6618], ["N", 0.2433, 0.7813, 0.7502], ["O", 0.7508, 0.6626, 0.6434], ["O", 0.4548, 0.5846, 0.6657], ["Ca", 0.9968, 0.5866, 0.8367], ["O", 0.6169, 0.303, 0.5968], ["Ca", 0.0108, 0.7957, 0.6359], ["N", 0.3407, 0.0235, 0.8453], ["O", 0.3456, 0.6947, 0.6057], ["O", 0.3496, 0.2521, 0.7499], ["Si", 0.3229, 0.2237, 0.784], ["Si", 0.3519, 0.989, 0.8136], ["Si", 0.0048, 0.6623, 0.952], ["O", 0.4243, 0.2151, 0.883], ["Si", 0.1355, 0.817, 0.7313], ["O", 0.879, 0.1465, 0.7879], ["N", 0.1248, 0.0509, 0.8732], ["Si", 0.3468, 0.5256, 0.9531], ["N", 0.8979, 0.1132, 0.7328], ["Ca", 0.105, 0.3292, 0.8029], ["O", 0.9702, 0.0377, 0.9638], ["O", 0.605, 0.6473, 0.8276], ["O", 0.6879, 0.8721, 0.9618], ["N", 0.7092, 0.8151, 0.6028], ["N", 0.5603, 0.5148, 0.6029], ["O", 0.0672, 0.7633, 0.8703], ["N", 0.8719, 0.8305, 0.8495], ["O", 0.6554, 0.3078, 0.9613], ["O", 0.6335, 0.4373, 0.744], ["N", 0.8292, 0.7446, 0.7956], ["O", 0.4883, 0.2222, 0.7114], ["O", 0.8525, 0.647, 0.961], ["Ca", 0.4954, 0.4508, 0.8575], ["O", 0.8886, 0.3406, 0.7549], ["N", 0.0538, 0.693, 0.7072], ["O", 0.0336, 0.1729, 0.688], ["Si", 0.7721, 0.6948, 0.8287], ["Si", 0.8806, 0.4067, 0.6742], ["O", 0.1356, 0.4837, 0.837], ["N", 0.6614, 0.0741, 0.746], ["N", 0.3653, 0.5742, 0.8662], ["O", 0.0132, 0.6476, 0.9198], ["Si", 0.1363, 0.6727, 0.6798], ["O", 0.7741, 0.0885, 0.5963], ["Si", 0.1315, 0.7154, 0.8955], ["Si", 0.1177, 0.2048, 0.8601], ["Ca", 0.5347, 0.7487, 0.6365], ["O", 0.9974, 0.1645, 0.8381], ["N", 0.3543, 0.8433, 0.8047], ["N", 0.0141, 0.5471, 0.6578], ["O", 0.4787, 0.502, 0.9628], ["Ca", 0.8225, 0.4179, 0.619], ["O", 0.6639, 0.8405, 0.7189], ["Si", 0.9671, 0.7522, 0.7806], ["Si", 0.7219, 0.0046, 0.7215], ["O", 0.7674, 0.5436, 0.8334], ["Si", 0.8209, 0.0217, 0.9509], ["Ca", 0.5783, 0.4655, 0.6677], ["Ca", 0.7419, 0.8479, 0.8898], ["Ca", 0.207, 0.1251, 0.6192], ["O", 0.2266, 0.9792, 0.7202], ["O", 0.1337, 0.8072, 0.9635], ["N", 0.443, 0.2642, 0.642], ["Ca", 0.2598, 0.4031, 0.6814], ["Si", 0.1887, 0.4788, 0.8675], ["N", 0.0617, 0.6924, 0.795], ["Si", 0.0003, 0.8723, 0.8722], ["Si", 0.3022, 0.1403, 0.86], ["N", 0.1131, 0.3182, 0.8836], ["O", 0.7773, 0.456, 0.6893], ["O", 0.0095, 0.4668, 0.5973], ["Si", 0.9974, 0.249, 0.7122], ["O", 0.011, 0.5255, 0.9632], ["O", 0.8511, 0.6581, 0.598], ["N", 0.3756, 0.1053, 0.7899], ["Ca", 0.1546, 0.4912, 0.6276], ["Ca", 0.3642, 0.8969, 0.6252], ["O", 0.8497, 0.0298, 0.9193], ["N", 0.7988, 0.1588, 0.9617], ["Si", 0.2256, 0.7271, 0.7831], ["Ca", 0.929, 0.9981, 0.809], ["Ca", 0.4605, 0.6702, 0.7064], ["O", 0.1902, 0.8936, 0.6021], ["O", 0.5737, 0.975, 0.6465], ["Ca", 0.3953, 0.6536, 0.8206], ["O", 0.5256, 0.8062, 0.8976], ["N", 0.8452, 0.0386, 0.6458], ["Ca", 0.4238, 0.0206, 0.7505], ["O", 0.5785, 0.5977, 0.8988], ["O", 0.9393, 0.3519, 0.7009], ["Si", 0.4799, 0.3429, 0.729], ["N", 0.2792, 0.2676, 0.8455], ["Si", 0.7267, 0.0929, 0.6584], ["N", 0.7912, 0.2668, 0.6541], ["N", 0.9976, 0.8157, 0.7493], ["Ca", 0.1033, 0.0767, 0.7413], ["O", 0.2769, 0.8388, 0.9058], ["O", 0.5088, 0.0259, 0.9657], ["O", 0.2403, 0.6151, 0.6908], ["Si", 0.4975, 0.3358, 0.6114], ["Ca", 0.8285, 0.6422, 0.7179], ["Si", 0.0176, 0.1214, 0.6565], ["N", 0.3317, 0.5622, 0.9219], ["Ca", 0.0724, 0.4106, 0.9239], ["Ca", 0.1071, 0.5288, 0.738], ["O", 0.4119, 0.3801, 0.7958], ["Ca", 0.714, 0.2886, 0.7223], ["O", 0.23, 0.5787, 0.783], ["O", 0.3597, 0.2635, 0.5908], ["Si", 0.8292, 0.1735, 0.7597], ["Si", 0.4466, 0.6333, 0.8961], ["Si", 0.8351, 0.9954, 0.6113], ["Si", 0.7159, 0.6625, 0.6118], ["Ca", 0.4344, 0.8343, 0.9361], ["O", 0.1286, 0.2724, 0.6424], ["O", 0.4537, 0.4455, 0.7096], ["O", 0.6122, 0.1238, 0.9198], ["O", 0.1196, 0.5684, 0.8846], ["Ca", 0.6361, 0.4922, 0.7897], ["O", 0.0887, 0.0207, 0.6571], ["O", 0.1482, 0.352, 0.7248], ["N", 0.9916, 0.0253, 0.6004], ["Ca", 0.3211, 0.0707, 0.6796], ["O", 0.712, 0.069, 0.692], ["Si", 0.6471, 0.159, 0.9506]]}, "structure_after_r2scan": {"lattice_angstrom": [[9.567, 5.524, 0.0], [-9.567, 5.524, 0.0], [0.0, 0.0, 49.906]], "sites_fractional": [["Ga", 0.0064, 0.4985, 0.5636], ["Ga", 0.1659, 0.84, 0.5659], ["Ga", 0.996, 0.9988, 0.5647], ["Ga", 0.1662, 0.3298, 0.5568], ["Ga", 0.3322, 0.6705, 0.5678], ["Ga", 0.3392, 0.1762, 0.5583], ["Ga", 0.5056, 0.5008, 0.5642], ["Ga", 0.672, 0.8296, 0.5638], ["Ga", 0.5048, 0.0019, 0.5557], ["Ga", 0.6622, 0.3345, 0.561], ["Ga", 0.8389, 0.6674, 0.5615], ["Ga", 0.8313, 0.1573, 0.562], ["N", 0.1702, 0.6727, 0.5515], ["N", 0.3365, 0.0034, 0.5499], ["N", 0.1643, 0.1626, 0.5481], ["N", 0.3348, 0.5033, 0.552], ["N", 0.5015, 0.831, 0.5511], ["N", 0.5056, 0.3411, 0.5465], ["N", 0.6693, 0.6653, 0.5489], ["N", 0.8309, 0.9949, 0.5482], ["N", 0.6703, 0.1705, 0.5488], ["N", 0.8373, 0.4978, 0.5502], ["N", 0.0031, 0.8364, 0.5498], ["N", 0.9975, 0.327, 0.5489], ["Ga", 0.1676, 0.6683, 0.5119], ["Ga", 0.3314, 0.9992, 0.5098], ["Ga", 0.1646, 0.1643, 0.5094], ["Ga", 0.3357, 0.5024, 0.511], ["Ga", 0.5005, 0.8304, 0.5106], ["Ga", 0.5017, 0.3358, 0.5089], ["Ga", 0.6673, 0.6666, 0.5105], ["Ga", 0.8332, 0.9986, 0.5102], ["Ga", 0.669, 0.169, 0.5094], ["Ga", 0.8343, 0.5003, 0.5108], ["Ga", 0.0006, 0.8344, 0.511], ["Ga", 0.9983, 0.3325, 0.5098], ["N", 0.0, 0.5, 0.4973], ["N", 0.1667, 0.8333, 0.4973], ["N", 0.0, 0.0, 0.4973], ["N", 0.1667, 0.3333, 0.4973], ["N", 0.3333, 0.6667, 0.4973], ["N", 0.3333, 0.1667, 0.4973], ["N", 0.5, 0.5, 0.4973], ["N", 0.6667, 0.8333, 0.4973], ["N", 0.5, 0.0, 0.4973], ["N", 0.6667, 0.3333, 0.4973], ["N", 0.8333, 0.6667, 0.4973], ["N", 0.8333, 0.1667, 0.4973], ["Ga", 0.0, 0.5, 0.4581], ["Ga", 0.1667, 0.8333, 0.4581], ["Ga", 0.0, 0.0, 0.4581], ["Ga", 0.1667, 0.3333, 0.4581], ["Ga", 0.3333, 0.6667, 0.4581], ["Ga", 0.3333, 0.1667, 0.4581], ["Ga", 0.5, 0.5, 0.4581], ["Ga", 0.6667, 0.8333, 0.4581], ["Ga", 0.5, 0.0, 0.4581], ["Ga", 0.6667, 0.3333, 0.4581], ["Ga", 0.8333, 0.6667, 0.4581], ["Ga", 0.8333, 0.1667, 0.4581], ["N", 0.1667, 0.6667, 0.4453], ["N", 0.3333, 1.0, 0.4453], ["N", 0.1667, 0.1667, 0.4453], ["N", 0.3333, 0.5, 0.4453], ["N", 0.5, 0.8333, 0.4453], ["N", 0.5, 0.3333, 0.4453], ["N", 0.6667, 0.6667, 0.4453], ["N", 0.8333, 1.0, 0.4453], ["N", 0.6667, 0.1667, 0.4453], ["N", 0.8333, 0.5, 0.4453], ["N", 0.0, 0.8333, 0.4453], ["N", 1.0, 0.3333, 0.4453], ["Ga", 0.1667, 0.6667, 0.4061], ["Ga", 0.3333, 1.0, 0.4061], ["Ga", 0.1667, 0.1667, 0.4061], ["Ga", 0.3333, 0.5, 0.4061], ["Ga", 0.5, 0.8333, 0.4061], ["Ga", 0.5, 0.3333, 0.4061], ["Ga", 0.6667, 0.6667, 0.4061], ["Ga", 0.8333, 1.0, 0.4061], ["Ga", 0.6667, 0.1667, 0.4061], ["Ga", 0.8333, 0.5, 0.4061], ["Ga", 0.0, 0.8333, 0.4061], ["Ga", 1.0, 0.3333, 0.4061], ["N", 0.0, 0.5, 0.3933], ["N", 0.1667, 0.8333, 0.3933], ["N", 0.0, 0.0, 0.3933], ["N", 0.1667, 0.3333, 0.3933], ["N", 0.3333, 0.6667, 0.3933], ["N", 0.3333, 0.1667, 0.3933], ["N", 0.5, 0.5, 0.3933], ["N", 0.6667, 0.8333, 0.3933], ["N", 0.5, 0.0, 0.3933], ["N", 0.6667, 0.3333, 0.3933], ["N", 0.8333, 0.6667, 0.3933], ["N", 0.8333, 0.1667, 0.3933], ["Ga", 0.0, 0.5, 0.354], ["Ga", 0.1667, 0.8333, 0.354], ["Ga", 0.0, 0.0, 0.354], ["Ga", 0.1667, 0.3333, 0.354], ["Ga", 0.3333, 0.6667, 0.354], ["Ga", 0.3333, 0.1667, 0.354], ["Ga", 0.5, 0.5, 0.354], ["Ga", 0.6667, 0.8333, 0.354], ["Ga", 0.5, 0.0, 0.354], ["Ga", 0.6667, 0.3333, 0.354], ["Ga", 0.8333, 0.6667, 0.354], ["Ga", 0.8333, 0.1667, 0.354], ["N", 0.1667, 0.6667, 0.3412], ["N", 0.3333, 1.0, 0.3412], ["N", 0.1667, 0.1667, 0.3412], ["N", 0.3333, 0.5, 0.3412], ["N", 0.5, 0.8333, 0.3412], ["N", 0.5, 0.3333, 0.3412], ["N", 0.6667, 0.6667, 0.3412], ["N", 0.8333, 1.0, 0.3412], ["N", 0.6667, 0.1667, 0.3412], ["N", 0.8333, 0.5, 0.3412], ["N", 0.0, 0.8333, 0.3412], ["N", 1.0, 0.3333, 0.3412], ["H", 0.3333, 1.0, 0.3208], ["H", 0.1667, 0.1667, 0.3208], ["H", 0.3333, 0.5, 0.3208], ["H", 0.5, 0.8333, 0.3208], ["H", 0.6667, 0.6667, 0.3208], ["H", 0.6667, 0.1667, 0.3208], ["H", 0.8333, 0.5, 0.3208], ["H", 0.0, 0.8333, 0.3208], ["H", 1.0, 0.3333, 0.3208], ["Ga", 0.9999, 0.4981, 1.0], ["Ga", 0.1606, 0.8286, 0.9995], ["Ga", 0.9937, 0.001, 0.9998], ["Ga", 0.1688, 0.3385, 0.9987], ["Ga", 0.3345, 0.6669, 0.0036], ["Ga", 0.3337, 0.167, 0.0059], ["Ga", 0.4981, 0.5026, 0.9985], ["Ga", 0.6673, 0.8357, 0.9984], ["Ga", 0.5012, 0.9993, 0.0018], ["Ga", 0.6671, 0.3271, 0.9977], ["Ga", 0.8315, 0.6641, 0.9998], ["Ga", 0.8273, 0.165, 0.999], ["N", 0.1652, 0.6666, 0.0136], ["N", 0.3283, 0.9963, 0.0125], ["N", 0.1659, 0.1683, 0.0118], ["N", 0.334, 0.4974, 0.0143], ["N", 0.5033, 0.8345, 0.0139], ["N", 0.5023, 0.3358, 0.0113], ["N", 0.6659, 0.6666, 0.0115], ["N", 0.8307, 0.0009, 0.0136], ["N", 0.6649, 0.1669, 0.0143], ["N", 0.8302, 0.4959, 0.0124], ["N", 0.997, 0.8348, 0.0123], ["N", 0.9993, 0.3313, 0.0118], ["Ga", 0.1659, 0.6663, 0.0523], ["Ga", 0.3325, 0.9976, 0.0525], ["Ga", 0.1645, 0.1671, 0.0521], ["Ga", 0.3335, 0.499, 0.0525], ["Ga", 0.5019, 0.8339, 0.0524], ["Ga", 0.5031, 0.3362, 0.0519], ["Ga", 0.6668, 0.6674, 0.0512], ["Ga", 0.8321, 0.0001, 0.0519], ["Ga", 0.6676, 0.1675, 0.0523], ["Ga", 0.8327, 0.499, 0.0515], ["Ga", 0.9992, 0.8335, 0.0516], ["Ga", 0.9994, 0.3327, 0.0513], ["N", 0.0, 0.5, 0.0649], ["N", 0.1667, 0.8333, 0.0649], ["N", 0.0, 0.0, 0.0649], ["N", 0.1667, 0.3333, 0.0649], ["N", 0.3333, 0.6667, 0.0649], ["N", 0.3333, 0.1667, 0.0649], ["N", 0.5, 0.5, 0.0649], ["N", 0.6667, 0.8333, 0.0649], ["N", 0.5, 0.0, 0.0649], ["N", 0.6667, 0.3333, 0.0649], ["N", 0.8333, 0.6667, 0.0649], ["N", 0.8333, 0.1667, 0.0649], ["Ga", 0.0, 0.5, 0.1041], ["Ga", 0.1667, 0.8333, 0.1041], ["Ga", 0.0, 0.0, 0.1041], ["Ga", 0.1667, 0.3333, 0.1041], ["Ga", 0.3333, 0.6667, 0.1041], ["Ga", 0.3333, 0.1667, 0.1041], ["Ga", 0.5, 0.5, 0.1041], ["Ga", 0.6667, 0.8333, 0.1041], ["Ga", 0.5, 0.0, 0.1041], ["Ga", 0.6667, 0.3333, 0.1041], ["Ga", 0.8333, 0.6667, 0.1041], ["Ga", 0.8333, 0.1667, 0.1041], ["N", 0.1667, 0.6667, 0.1169], ["N", 0.3333, 1.0, 0.1169], ["N", 0.1667, 0.1667, 0.1169], ["N", 0.3333, 0.5, 0.1169], ["N", 0.5, 0.8333, 0.1169], ["N", 0.5, 0.3333, 0.1169], ["N", 0.6667, 0.6667, 0.1169], ["N", 0.8333, 1.0, 0.1169], ["N", 0.6667, 0.1667, 0.1169], ["N", 0.8333, 0.5, 0.1169], ["N", 0.0, 0.8333, 0.1169], ["N", 1.0, 0.3333, 0.1169], ["Ga", 0.1667, 0.6667, 0.1561], ["Ga", 0.3333, 1.0, 0.1561], ["Ga", 0.1667, 0.1667, 0.1561], ["Ga", 0.3333, 0.5, 0.1561], ["Ga", 0.5, 0.8333, 0.1561], ["Ga", 0.5, 0.3333, 0.1561], ["Ga", 0.6667, 0.6667, 0.1561], ["Ga", 0.8333, 1.0, 0.1561], ["Ga", 0.6667, 0.1667, 0.1561], ["Ga", 0.8333, 0.5, 0.1561], ["Ga", 0.0, 0.8333, 0.1561], ["Ga", 1.0, 0.3333, 0.1561], ["N", 0.0, 0.5, 0.169], ["N", 0.1667, 0.8333, 0.169], ["N", 0.0, 0.0, 0.169], ["N", 0.1667, 0.3333, 0.169], ["N", 0.3333, 0.6667, 0.169], ["N", 0.3333, 0.1667, 0.169], ["N", 0.5, 0.5, 0.169], ["N", 0.6667, 0.8333, 0.169], ["N", 0.5, 0.0, 0.169], ["N", 0.6667, 0.3333, 0.169], ["N", 0.8333, 0.6667, 0.169], ["N", 0.8333, 0.1667, 0.169], ["Ga", 0.0, 0.5, 0.2082], ["Ga", 0.1667, 0.8333, 0.2082], ["Ga", 0.0, 0.0, 0.2082], ["Ga", 0.1667, 0.3333, 0.2082], ["Ga", 0.3333, 0.6667, 0.2082], ["Ga", 0.3333, 0.1667, 0.2082], ["Ga", 0.5, 0.5, 0.2082], ["Ga", 0.6667, 0.8333, 0.2082], ["Ga", 0.5, 0.0, 0.2082], ["Ga", 0.6667, 0.3333, 0.2082], ["Ga", 0.8333, 0.6667, 0.2082], ["Ga", 0.8333, 0.1667, 0.2082], ["N", 0.1667, 0.6667, 0.221], ["N", 0.3333, 1.0, 0.221], ["N", 0.1667, 0.1667, 0.221], ["N", 0.3333, 0.5, 0.221], ["N", 0.5, 0.8333, 0.221], ["N", 0.5, 0.3333, 0.221], ["N", 0.6667, 0.6667, 0.221], ["N", 0.8333, 1.0, 0.221], ["N", 0.6667, 0.1667, 0.221], ["N", 0.8333, 0.5, 0.221], ["N", 0.0, 0.8333, 0.221], ["N", 1.0, 0.3333, 0.221], ["H", 0.3333, 1.0, 0.2414], ["H", 0.1667, 0.1667, 0.2414], ["H", 0.3333, 0.5, 0.2414], ["H", 0.5, 0.8333, 0.2414], ["H", 0.6667, 0.6667, 0.2414], ["H", 0.6667, 0.1667, 0.2414], ["H", 0.8333, 0.5, 0.2414], ["H", 0.0, 0.8333, 0.2414], ["H", 1.0, 0.3333, 0.2414], ["Ca", 0.438, 0.0008, 0.8852], ["O", 0.1163, 0.1581, 0.7856], ["Ca", 0.0573, 0.0006, 0.9209], ["O", 0.3559, 0.6615, 0.968], ["Ca", 0.6802, 0.5936, 0.927], ["O", 0.2015, 0.3804, 0.9625], ["O", 0.8721, 0.798, 0.9021], ["O", 0.1857, 0.7857, 0.6596], ["N", 0.1961, 0.7553, 0.7495], ["O", 0.7147, 0.6654, 0.6439], ["O", 0.3947, 0.5666, 0.6633], ["Ca", 0.9385, 0.5648, 0.8352], ["O", 0.6183, 0.3079, 0.5976], ["Ca", 0.9995, 0.7977, 0.635], ["N", 0.3025, 0.9942, 0.8471], ["O", 0.3422, 0.6934, 0.6047], ["O", 0.3247, 0.259, 0.7527], ["Si", 0.2863, 0.2192, 0.7867], ["Si", 0.3066, 0.9725, 0.8147], ["Si", 0.9932, 0.653, 0.9525], ["O", 0.3579, 0.1446, 0.8914], ["Si", 0.0995, 0.8046, 0.7305], ["O", 0.8202, 0.1191, 0.7905], ["N", 0.0747, 0.0159, 0.8745], ["Si", 0.3439, 0.5253, 0.9516], ["N", 0.8566, 0.0882, 0.7358], ["Ca", 0.0414, 0.3147, 0.8029], ["O", 0.9762, 0.0299, 0.9639], ["O", 0.5643, 0.6514, 0.8236], ["O", 0.7, 0.8562, 0.9618], ["N", 0.6996, 0.8182, 0.6016], ["N", 0.5504, 0.5134, 0.6018], ["O", 0.016, 0.7323, 0.8701], ["N", 0.828, 0.8162, 0.8488], ["O", 0.6509, 0.2835, 0.9618], ["O", 0.6013, 0.4395, 0.7437], ["N", 0.794, 0.7401, 0.7947], ["O", 0.4509, 0.2357, 0.7097], ["O", 0.8481, 0.6473, 0.9628], ["Ca", 0.4556, 0.4443, 0.8505], ["O", 0.8452, 0.3177, 0.7577], ["N", 0.0146, 0.6909, 0.7049], ["O", 0.9949, 0.1521, 0.6904], ["Si", 0.7273, 0.6881, 0.8271], ["Si", 0.8394, 0.3807, 0.6766], ["O", 0.0807, 0.4673, 0.8375], ["N", 0.6178, 0.0541, 0.7456], ["N", 0.3236, 0.563, 0.8639], ["O", 0.9771, 0.6372, 0.9204], ["Si", 0.0936, 0.6477, 0.6803], ["O", 0.7804, 0.1059, 0.5973], ["Si", 0.0899, 0.6923, 0.8951], ["Si", 0.0896, 0.1854, 0.8614], ["Ca", 0.5259, 0.7362, 0.6365], ["O", 0.976, 0.1523, 0.8381], ["N", 0.3125, 0.8341, 0.8019], ["N", 0.9787, 0.5106, 0.6596], ["O", 0.4832, 0.5128, 0.9611], ["Ca", 0.8165, 0.3476, 0.6191], ["O", 0.628, 0.8121, 0.7232], ["Si", 0.9285, 0.743, 0.7796], ["Si", 0.6835, 0.9771, 0.7239], ["O", 0.7108, 0.5314, 0.8318], ["Si", 0.8257, 0.0107, 0.9508], ["Ca", 0.5455, 0.4544, 0.6693], ["Ca", 0.7147, 0.8692, 0.8872], ["Ca", 0.2003, 0.1483, 0.6221], ["O", 0.2029, 0.9702, 0.7216], ["O", 0.1283, 0.7995, 0.9628], ["N", 0.433, 0.2677, 0.6418], ["Ca", 0.2144, 0.3922, 0.6858], ["Si", 0.1465, 0.4623, 0.8668], ["N", 0.0169, 0.6784, 0.7947], ["Si", 0.947, 0.8403, 0.8722], ["Si", 0.2594, 0.1009, 0.865], ["N", 0.083, 0.3046, 0.8827], ["O", 0.7424, 0.4396, 0.6907], ["O", 0.0201, 0.4633, 0.5982], ["Si", 0.9535, 0.2235, 0.7151], ["O", 0.0045, 0.5193, 0.9632], ["O", 0.8427, 0.6671, 0.5989], ["N", 0.3217, 0.0878, 0.7914], ["Ca", 0.1647, 0.5042, 0.6315], ["Ca", 0.3431, 0.8798, 0.6262], ["O", 0.8565, 0.0205, 0.9195], ["N", 0.7944, 0.1411, 0.9615], ["Si", 0.1773, 0.7084, 0.7827], ["Ca", 0.8992, 0.9873, 0.8091], ["Ca", 0.4241, 0.669, 0.7052], ["O", 0.1785, 0.8838, 0.6016], ["O", 0.5507, 0.9515, 0.646], ["Ca", 0.3524, 0.6482, 0.8193], ["O", 0.4883, 0.8036, 0.8944], ["N", 0.826, 0.0265, 0.6461], ["Ca", 0.3818, 0.9826, 0.7567], ["O", 0.5579, 0.6103, 0.8931], ["O", 0.8929, 0.3251, 0.7042], ["Si", 0.4443, 0.3482, 0.7299], ["N", 0.2541, 0.2366, 0.8504], ["Si", 0.6975, 0.0646, 0.6604], ["N", 0.7478, 0.2346, 0.6582], ["N", 0.9642, 0.8081, 0.7485], ["Ca", 0.079, 0.072, 0.7429], ["O", 0.2335, 0.8192, 0.9052], ["O", 0.5025, 0.0042, 0.9656], ["O", 0.1938, 0.5936, 0.695], ["Si", 0.4943, 0.3361, 0.6116], ["Ca", 0.793, 0.6435, 0.7173], ["Si", 0.9942, 0.111, 0.6588], ["N", 0.3182, 0.5576, 0.9206], ["Ca", 0.0606, 0.3813, 0.9239], ["Ca", 0.066, 0.5082, 0.739], ["O", 0.3793, 0.3699, 0.8008], ["Ca", 0.672, 0.2821, 0.7258], ["O", 0.1807, 0.5601, 0.7838], ["O", 0.3556, 0.2557, 0.591], ["Si", 0.781, 0.149, 0.7615], ["Si", 0.4174, 0.6293, 0.8925], ["Si", 0.8263, 0.9951, 0.6115], ["Si", 0.7023, 0.6626, 0.6116], ["Ca", 0.3934, 0.8177, 0.9346], ["O", 0.1033, 0.2657, 0.6457], ["O", 0.4163, 0.4538, 0.7115], ["O", 0.6018, 0.0943, 0.9195], ["O", 0.0826, 0.5459, 0.8868], ["Ca", 0.5933, 0.5016, 0.7874], ["O", 0.076, 0.0195, 0.6585], ["O", 0.104, 0.3267, 0.7279], ["N", 0.9851, 0.0271, 0.601], ["Ca", 0.2967, 0.0659, 0.6821], ["O", 0.6762, 0.0217, 0.6925], ["Si", 0.6401, 0.1374, 0.95]]}, "definitions": "The barrier for holes is the channel's valence edge less the insulator's, and that for electrons is the insulator's conduction edge less the channel's. By our own rule, the glass's valence edge passes over one filled level for every 20 anions, which in oxides usually puts it 0.2 to 0.7 eV under the highest, and with nitrogen can put it further. Its conduction edge passes over up to as many empty levels that are spread over fewer than ten atoms.", "run_times": ["r²SCAN and HSE06 on the channel's crystal (4 atoms): 11 s on 16 vCPUs (Intel Xeon).", "melt, quench and vibrations of the glass with PET-MAD, 6 runs (120 atoms): 1,123 to 2,894 s each on 4 vCPUs (AMD EPYC, Intel Xeon).", "r²SCAN relaxation of the glass in the DFT code, 6 runs (120 atoms): 176 to 477 s each on 16 vCPUs (Intel Xeon).", "levels of the glass in the DFT code, once with HSE06 and twice with dielectric-dependent PBE0, 6 runs (120 atoms): 323 to 515 s each on 16 vCPUs (Intel Xeon).", "melt and quench of the insulator on the channel with PET-MAD, 10 runs (300 atoms): 971 to 1,404 s each on 16 vCPUs (AMD EPYC, Intel Xeon).", "r²SCAN relaxation of the stack in the DFT code, 10 runs (390 atoms): 422 to 1,479 s each on 16 vCPUs (Intel Xeon)."]}